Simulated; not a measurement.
{"formula": "TaNiRh2", "space_group": "P4/mmm", "property": "orbital make-up of the electronic states", "method": {"name": "r²SCAN, with Löwdin's projections of the states", "program": "our DFT code", "known_error": "In our tests on 61 crystals, our DFT code and VASP agreed within 0.05 eV on a centre and 1 point on a share nine times in ten, but another choice of orbitals often changes a share by 10 to 60% of itself, and typically moves a centre by 0.1 eV, or by 0.3 for an early metal's d and 0.7 for a metal's p."}, "notes": ["Our DFT code projects the states on free atoms' orbitals, made orthogonal by Löwdin's method, and our own script averages over energy, so counts and shares are approximate.", "A shell's centre is the mean energy of the middle 80% of its filled states, over all its element's atoms, and its marks are the means around their 10% and 90% points. Its count includes its share of the bonds, so a formally empty shell has one too.", "Energies are from the Fermi level, and states are counted down to −12 eV, or −17 for Ta 5d. A shell may have gaps between its marks, so its centre is a mean and needn't be a level. Weight in a distant band can pull a mark far out, and the centre too.", "Densities of states are of both spins, and are converged to about 5%, except beside narrow peaks and in dips. Those at the Fermi level are averaged over about 0.1 eV, so beside a steep edge they take in its tail.", "The rest of the states lies in shells that aren't named, such as most elements' outer s, or in no orbital, as between the atoms. Most metals' empty p shells aren't projected on, so their neighbours' counts and shares take in part of that weight.", "These states are calculated without spin–orbit coupling, which would split Ta 5d.", "The remaining notes are on the crystal's structure and ground state.", "r²SCAN can give a metal moments that are too large, or that the real one lacks, and can choose the wrong order."], "values": {"filled_shells": {"Ta 5d": {"electrons_per_atom": 3.8, "centre_eV": -3.57, "lower_mark_eV": -5.6, "upper_mark_eV": -1.2}, "Ni 3d": {"electrons_per_atom": 8.7, "centre_eV": -2.09, "lower_mark_eV": -4.1, "upper_mark_eV": -0.9}, "Rh 4d": {"electrons_per_atom": 8.3, "centre_eV": -3.21, "lower_mark_eV": -5.3, "upper_mark_eV": -1.0}}, "states_at_the_fermi_level_per_eV_per_atom": 0.38, "mean_states_per_eV_per_atom_in_ranges_from_the_fermi_level": {"−1.5 to 0 eV": 1.1, "−0.3 to 0 eV": 0.43, "0 to 0.3 eV": 0.48, "0 to 1.5 eV": 0.57}, "shares_at_the_fermi_level_percent": {"Rh 4d": 49, "Ni 3d": 33, "Ta 5d": 9, "the rest": 9}, "states_at_the_fermi_level_per_eV_per_atom_of_its_element": {"Ta 5d": 0.13, "Ni 3d": 0.5, "Rh 4d": 0.37}}, "structure": {"cell": {"a": 3.861, "c": 3.682}, "sites": [["Ta", "1a", 0, 0, 0], ["Ni", "1c", 0.5, 0.5, 0], ["Rh", "2e", 0, 0.5, 0.5]], "relaxed_in": "r²SCAN", "starting_structure": "a calculated one from the Alexandria database"}, "ground_state": {"method": "r²SCAN", "program": "our DFT code", "energy_above_hull_meV_per_atom": 0, "magnetic_order": "ferromagnetic"}, "notes_on_the_results": {"notes": ["Within 1.5 eV of the Fermi level the density of states, per eV and atom and averaged over about 0.1 eV, is highest (1.88) at −1.35 eV. Within 1.5 eV of the Fermi level it is lowest (0.16) at +0.65 eV."]}, "run_times": {"this_property": ["Our DFT code, r²SCAN single point with density of states (4 atoms, 810 k-points, 5,202-point k-mesh for the density of states, spin-polarised): 47 s on 4 vCPUs (AMD EPYC)."]}}